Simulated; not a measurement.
{"film": "amorphous In–Hf oxide (In:Hf = 5:1)", "defect": "an oxygen vacancy", "series": "Oxygen vacancies in amorphous In–Hf oxide (In:Hf = 5:1), from site to site", "method": "Plane-wave PAW DFT in our DFT code, at the one k-point (¼, ¼, ¼) and at the film's own fixed lattice. r²SCAN found the structures, with the middle of a smooth cutoff at 330 eV in the searches and then at 540 eV. HSE06, DD-PBE0 and HISS are single points at those structures, at 510 eV. DD-PBE0 has 1/ε∞ = 0.243 of exact exchange, by the film's calculated ε∞, and HISS is a double range-separated hybrid. An even number of electrons was relaxed without spin, and then tested for a lower magnetic state in r²SCAN, but in the hybrids only at saddles with a narrow gap. \"HSE06, relaxed\" is no single point, but has each structure converged again in HSE06. At each charge DFT relaxed starting structures about the site, and for a full shell that stayed there a learned potential proposed more. The lowest form at the site was taken, which needn't be the lowest in the cell. Where hops were searched, it then settled, step by step, into any lower minimum that it reaches with its electrons kept, either over less than 0.2 eV or, if that minimum is no hop away, by a way no higher than its lowest hop. Values are for the settled form unless they say otherwise. A vacancy lies at that O site of the perfect film which is left over when all O are matched to those by the least movement, so it can move while trapped electrons stay on some of the same metals. An ionised one often settles at another site, and its main level then includes that move. Annealing, which wasn't done, would let an ionised one find lower sites and the glass close up further about it, and so raise its levels. Where no other start held two electrons, some moved metals or an O by 1 to 3 Å to make room for them, and how fast such a form arises is unknown. A formation energy has the Fermi level at the conduction edge, counts O from ½O₂ and H from ½H₂ at rest, and has Kumagai and Oba's correction for a charge's images. A level (q/q′) is the Fermi level at which those charges tie. Levels are counted from the same method's conduction edge in the perfect cell, with its atoms at rest, so a negative one is in the gap and a positive one in the band. That edge is at Γ, from a 2×2×2 mesh. Electrons that spread over more than a quarter of the atoms are the band's, and give no value. Atoms' shares and charges, lengths and harmonic wavenumbers are r²SCAN's. A free energy adds the ideal gas and three modes for each atom that comes or goes, and no other change in the film's vibrations or edges. To see whether the glass itself had relaxed, each full shell's form was undone, with any missing O put back in the best of up to 25 holes. A form one hop away wasn't, and may include such a gain. It's the end of one of the lowest few hops, and others may end lower. A metal counts as bonded to O and to H within 2.65 and 2.45 Å for In and 2.75 and 2.45 Å for Hf. A bond to O is broken or made if it passes that by 0.15 Å on both sides. Coordinates are in Å from the O, the vacant site, the H or the middle of two H.", "film's_making": "The film is modelled by 6 cubic and periodic cells of 155 atoms, with no surface and no hydrogen of their own. They're fully oxidised (In at +3, Hf at +4), so no cation dopes them, and they have no carriers. A learned potential cooled each from a melt, at 30 K/ps from 1,900 to 700 K, at no pressure. Its cations began mixed at random, and cells so small can't show whether they would separate. 5 more of this film's cells were dropped for beginning to crystallise. r²SCAN relaxed the cells to zero pressure, though a cube keeps a shear stress, mostly of 1 to 2 GPa, and aged them: it put a vacancy (neutral, and +2) or a proton at each O, or a hydride beside each metal atom, relaxed, undid that and relaxed again, and kept forms that were over 0.04 eV lower with no O–O or metal–metal bond. A wider search can still find lower ones. A sputtered or ALD film isn't made so, and its structure may differ.", "known_errors": "A random sample of defects was repeated, across some tens of amorphous oxides of In or Sn with various other cations. At the same structures, 34 r²SCAN levels differed in VASP by 0.03 eV, and 70 formation energies by 0.05 (root mean squares; 2 and 4% of the gap). From each method's conduction edge, 136 levels lay on average 0.53 eV higher in r²SCAN than in the RPA with G₀W₀'s edge, and 0.38 higher in HSE06 (20 and 14% of G₀W₀'s gap). DD-PBE0's and HISS's differed from the RPA's by 2 and 4% of it (root mean squares), though their gaps are 19 and 23% wider. None of those was a one-electron level, or that of a hydroxyl's own search. The following tests are of the same methods in amorphous In–Ga–Zn oxides, and not in this film. At 34 sites r²SCAN's search was repeated with twice the effort and another seed. Of their 60 forms, 49 kept their energy within 0.05 eV. Seven came out lower, by up to 0.4 eV (about 30% of r²SCAN's gap), and four higher, by up to 0.75. Forms in five compositions were relaxed again in cells eight times as large, in r²SCAN at the lower cutoff and with no new search. Some bare vacancies then gave their electrons to the band, and fell by 0.4 to 1.5 eV (30% of r²SCAN's gap or more), so the small cell can hold forms that a film wouldn't. They were all three neutral ones whose filled level lay within 0.3 eV of the conduction edge, three of 13 from there to 0.7, and seven of nine at +1 within 0.6, but none of 13 deeper forms. With electrons kept at the defect, 39 levels moved by 0.05 eV (root mean square; 4% of that gap), and 81 formation energies by 0.06, but 20 others, in which more than five atoms move over 0.5 Å, by 0.18 (15%). Where the ionised vacancy barely stays at its site, how far it settles depends on the search. ", "lab_check": "Nothing that this method gives for defects in this film has been checked against measurements. Against six measured amorphous oxides with Sn or Mg, HSE06's gaps were on average 31% too narrow, and HISS's and DD-PBE0's 12 and 15% off (root mean squares). What follows is of the same method in oxides of In, Ga and Zn alone. We found no measured thermodynamic level or formation energy of this defect in an amorphous film, so those and their trends with composition are unchecked. In crystalline ZnO, each method makes the vacancy deep, with no stable +1 charge, as is observed. Its filled level's depth there was 32% (1.0 eV) less than its absorption peak's energy in HSE06, which misses our bar of 0.8 eV, and 9 to 11% less in DD-PBE0 and HISS. With no bar set, 53 neutral vacancies' filled levels in amorphous InGaZnO₄ were compared with the mean optical depths of states in two sorts of transistor, which were put down to vacancies only by comparison with DFT. On average HSE06's were 17 and 31% too shallow, DD-PBE0's 36 and 13% too deep, and HISS's within 15%. HSE06's gap of amorphous InGaZnO₄ is 21% under measured ones, and DD-PBE0's and HISS's are 8 to 9% over.", "cell": {"atoms": "In50 Hf10 O95", "side_Å": 12.62, "film's_density_g/cm³": 7.47}, "site": "cell 2, site 71 (In4), an O that was chosen at random, apart from its cell's others", "that_O_in_the_perfect_film": {"its_metals_(and_how_many_O_each_has)": "In at 2.14 Å (5 O), In at 2.18 Å (6 O), In at 2.21 Å (6 O), In at 2.37 Å (6 O)", "Bader_charge_e": -1.26, "electron's_potential_energy_over_the_mean_at_O_eV": 0.15, "atoms_within_3.5_Å_xyz": "O 0.00 0.00 0.00; In 1.99 0.64 0.48; In -1.68 -0.30 1.36; In -0.99 1.24 -1.54; In 0.65 -2.23 -0.48; O 0.31 -1.20 -2.36; O -1.10 -2.32 0.75; O -2.44 1.35 0.02; O 1.64 -0.41 2.25; O 0.97 1.65 -2.20; O 2.78 -0.34 -1.23; O -0.54 3.14 -0.48; O 1.39 2.44 1.59; O -1.25 1.06 2.94"}, "cell's_gap_eV": {"r²SCAN": 1.61, "HSE06": 2.57, "DD-PBE0": 3.2, "HISS": 3.48, "HSE06, relaxed": 2.61}, "calculated_static_permittivity_in_the_correction": 18.2, "charges": [{"charge": "+2", "starting_structures": "26", "film's_change": {"furthest_move": "O by 0.87 Å", "move_over_0.5_Å": "6 O and 1 In", "bonds_broken": "4 In–O", "bonds_made": "5 In–O and 1 Hf–O"}, "atoms_within_3.5_Å_xyz": "In 2.12 0.74 0.30; In -1.76 -0.34 1.39; O -0.05 -0.71 -2.19; O -0.92 -2.06 0.58; O 1.39 -0.38 1.89; In -0.95 1.30 -1.83; O -2.17 1.21 -0.09; O 1.38 1.48 -1.58; O 2.34 -1.00 -0.97; In 0.93 -2.55 -0.41; O -1.27 1.21 2.72; O 1.46 2.45 1.51; O -0.43 3.18 -0.63; Hf 1.82 -0.18 -2.90; In 0.77 1.18 3.19", "formation_energy_eV": {"r²SCAN": 2.44, "HSE06": 2.44, "DD-PBE0": 3.03, "HISS": 3.45, "HSE06, relaxed": 2.5}, "of_which_the_images'_correction_in_r²SCAN_eV": 0.35, "a_lower_form_one_hop_away": {"hop": "the vacancy moves", "barrier_in_r²SCAN_eV": 1.0, "formation_energy_eV": {"r²SCAN": 1.74, "HSE06": 1.92, "DD-PBE0": 2.5, "HISS": 3.0, "HSE06, relaxed": 2.04}}}, {"charge": "+1", "starting_structures": "1, of which 1 gave electrons to the conduction band"}, {"charge": "0", "starting_structures": "68, of which 47 gave electrons to the conduction band, 5 went to another place or bonding and 16 were passed over, as undoing such a form left the glass itself lower"}], "note_on_the_runs": "A run of rough relaxations has up to four, with the time of all and the steps of the longest.", "run_times": ["rough r²SCAN relaxations of a search, in our DFT code, 43 runs (154 to 155 atoms): 47 to 1,437 s each on 4 vCPUs (AMD EPYC, AMD EPYC 9755, Intel Xeon).", "relaxations with a learned potential, and not DFT, 2 runs (154 atoms): 7 s each on one shared H100.", "r²SCAN relaxation and single point, in our DFT code, 2 runs (154 to 155 atoms): 299 to 336 s each on 8 vCPUs (AMD EPYC).", "single points in HSE06, DD-PBE0, HISS, with the search for lower states, in our DFT code, 2 runs (154 to 155 atoms): 50 to 67 s each on one H100.", "HSE06 relaxation and single point, in our DFT code, 2 runs (154 to 155 atoms): 23 to 27 s each on one H100.", "the molecule O₂ in each method, in our DFT code (2 atoms): 53 s on one H200.", "r²SCAN force constants by finite differences, in our DFT code (155 atoms): 222 s on 8 vCPUs (AMD EPYC).", "single points in r²SCAN, HSE06, DD-PBE0, HISS, with the search for lower states, in our DFT code (155 atoms): 124 s on one H100.", "single points in HSE06, with the search for lower states, in our DFT code (155 atoms): 39 s on one H100."]}